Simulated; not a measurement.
{"material": "amorphous Si₀.₈Nb₀.₂O₂.₁ on SiGe₃", "family": "amorphous insulators on silicon, germanium and other cubic channels", "design": {"channel": "SiGe3", "host": "Si", "guest": "Nb", "share": 0.2, "nitrogen": 0}, "what": "one cell of amorphous Si₀.₈Nb₀.₂O₂.₁", "formula": "Nb8O84Si32", "method": "Quenched from the melt with the learned potential PET-MAD, which also gave the vibrations, and relaxed with its cell in r²SCAN (our DFT code). The gap with vibrations is from one snapshot, so its difference from the gap at rest is noisy. A gap is at Γ. It passes over one filled level for every 20 anions, and up to as many empty ones that are spread over fewer than ten atoms. The optical permittivity is from r²SCAN in VASP.", "check_against_measurements": {"summary": "This method failed its check, against internal photoemission from one group on 12 channels and photoemission from seven groups on silicon. Between channels, a change in the insulator's conduction edge over the channel's valence edge was 0.68 eV off (root mean square), where 0.5 was allowed and predicting no change gives 0.70. A change of insulator was 0.69 eV off for electrons, against 0.64, and 0.87 for holes, against 0.92. Without silica, both were about twice as far off as predicting no change. Against internal photoemission, the conduction edges of insulators other than silica lay 0.5 eV too low on silicon, on average, and 0.5 eV too high on germanium. Barriers for holes were 0.7 eV too high on average, and Al₂O₃'s and HfO₂'s on silicon 0.9 to 2.3 eV too high. Nine of the alloy channels weren't compared, SiGe among them. The channel's gap, which the barrier for electrons subtracts, is unchecked, as are the density, the permittivity and the bonds.", "properties": {}}, "caveats": ["By our own rule, a cell is partly crystallised if its cations' strongest Bragg peak is over half a perfect crystal's. Glassy ones have 0.15 to 0.4 of it, and some lie between.", "The hybrid's gaps of these glasses can miss those of real films by about 2 eV either way. Silica's is 9.9 eV against a measured 8.9 (Afanas'ev and Stesmans, 2000)."], "quench_ps": 13.8, "partly_crystallised": false, "density_g_cm3": 2.703, "optical_permittivity_zz": 2.538, "gap_ev": {"r2scan": 4.125, "hse06": 5.263, "dielectric_dependent_pbe0": 7.397, "dielectric_dependent_pbe0_with_vibrations": 7.022}, "cations": {"Nb": {"anions_around": 5.625, "median_bond_angstrom": 1.93}, "Si": {"anions_around": 4.062, "median_bond_angstrom": 1.625}}, "largest_force_left_ev_angstrom": 0.039, "structure_from_learned_potential": {"lattice_angstrom": [[12.216, 0.0, 0.0], [0.0, 12.216, 0.0], [0.0, 0.0, 12.216]], "sites_fractional": [["Si", 0.7903, 0.903, 0.0677], ["O", 0.8651, 0.4972, 0.5599], ["O", 0.5019, 0.3716, 0.689], ["O", 0.3677, 0.8683, 0.0182], ["Si", 0.1634, 0.5057, 0.5057], ["Nb", 0.4235, 0.8753, 0.8707], ["O", 0.7485, 0.0194, 0.012], ["O", 0.1085, 0.4931, 0.9257], ["Si", 0.6057, 0.4318, 0.0142], ["Si", 0.9726, 0.8636, 0.2302], ["Si", 0.6196, 0.9807, 0.0364], ["O", 0.4288, 0.8971, 0.6999], ["O", 0.1382, 0.2683, 0.0162], ["O", 0.4296, 0.2336, 0.8872], ["O", 0.0447, 0.2026, 0.406], ["Si", 0.0195, 0.5742, 0.8683], ["Si", 0.7168, 0.2835, 0.5936], ["O", 0.2044, 0.3364, 0.2068], ["Si", 0.3043, 0.6277, 0.239], ["Si", 0.9641, 0.5301, 0.6378], ["O", 0.9377, 0.0143, 0.5397], ["Si", 0.0275, 0.2127, 0.9672], ["O", 0.2353, 0.167, 0.8082], ["O", 0.6055, 0.633, 0.2724], ["O", 0.0346, 0.2212, 0.8345], ["O", 0.7233, 0.3889, 0.0563], ["O", 0.024, 0.0896, 0.0204], ["O", 0.9226, 0.6168, 0.9438], ["O", 0.5919, 0.9933, 0.329], ["O", 0.4613, 0.6859, 0.5856], ["O", 0.9768, 0.7307, 0.2142], ["O", 0.6643, 0.8692, 0.1], ["O", 0.0744, 0.4694, 0.5941], ["Si", 0.2156, 0.237, 0.1202], ["O", 0.6473, 0.7544, 0.6863], ["O", 0.0911, 0.6813, 0.8307], ["O", 0.4109, 0.5637, 0.1915], ["O", 0.7055, 0.8183, 0.3578], ["O", 0.9588, 0.5097, 0.7676], ["Si", 0.9323, 0.2071, 0.311], ["Si", 0.8289, 0.0846, 0.5014], ["O", 0.7189, 0.6685, 0.8852], ["O", 0.504, 0.357, 0.0521], ["O", 0.9789, 0.5189, 0.3434], ["Si", 0.142, 0.2453, 0.7592], ["Si", 0.8148, 0.6856, 0.9762], ["O", 0.0726, 0.9278, 0.1697], ["Nb", 0.1463, 0.1442, 0.4949], ["Nb", 0.8952, 0.5982, 0.2192], ["Si", 0.0167, 0.934, 0.468], ["O", 0.7986, 0.4555, 0.2526], ["O", 0.5649, 0.8602, 0.5094], ["O", 0.2721, 0.1834, 0.4191], ["O", 0.8434, 0.8152, 0.9833], ["O", 0.8121, 0.1901, 0.5834], ["Nb", 0.3274, 0.671, 0.517], ["O", 0.2902, 0.7861, 0.8356], ["O", 0.8627, 0.9116, 0.1759], ["Si", 0.3978, 0.3103, 0.9904], ["Nb", 0.8541, 0.3504, 0.1311], ["O", 0.1638, 0.4277, 0.4014], ["O", 0.5548, 0.9484, 0.9275], ["O", 0.4448, 0.2648, 0.4964], ["O", 0.0621, 0.8403, 0.5492], ["Nb", 0.0976, 0.4384, 0.259], ["Si", 0.6494, 0.9216, 0.422], ["O", 0.3169, 0.409, 0.9487], ["Si", 0.4893, 0.2556, 0.6226], ["Si", 0.6071, 0.4296, 0.7515], ["O", 0.6105, 0.2059, 0.6082], ["O", 0.4147, 0.9303, 0.2227], ["O", 0.3407, 0.6423, 0.37], ["O", 0.5533, 0.0588, 0.122], ["O", 0.8034, 0.6264, 0.357], ["O", 0.9829, 0.6618, 0.6251], ["O", 0.4964, 0.7456, 0.1307], ["O", 0.7149, 0.3675, 0.6994], ["Si", 0.5284, 0.6225, 0.1636], ["Si", 0.0646, 0.0595, 0.1459], ["O", 0.6002, 0.5615, 0.7375], ["O", 0.9815, 0.1074, 0.2329], ["O", 0.6415, 0.6603, 0.4858], ["O", 0.4332, 0.0493, 0.4845], ["O", 0.3397, 0.2329, 0.0792], ["Si", 0.6858, 0.6872, 0.3631], ["O", 0.1403, 0.6414, 0.4771], ["Si", 0.3647, 0.1461, 0.8113], ["Nb", 0.3586, 0.9509, 0.5789], ["O", 0.7961, 0.642, 0.1025], ["Si", 0.0903, 0.7182, 0.5778], ["O", 0.1911, 0.5631, 0.2223], ["Si", 0.2183, 0.6883, 0.792], ["O", 0.3043, 0.825, 0.5017], ["O", 0.7068, 0.3659, 0.4867], ["O", 0.9953, 0.3159, 0.2335], ["O", 0.2719, 0.5677, 0.8098], ["Si", 0.392, 0.8273, 0.1406], ["O", 0.8946, 0.3211, 0.3995], ["O", 0.1842, 0.116, 0.1635], ["Si", 0.5003, 0.0315, 0.2413], ["O", 0.7289, 0.9958, 0.4972], ["O", 0.9253, 0.2869, 0.0075], ["O", 0.119, 0.2211, 0.6305], ["O", 0.977, 0.4935, 0.1383], ["Si", 0.2239, 0.4559, 0.8669], ["O", 0.9627, 0.8799, 0.3615], ["O", 0.372, 0.0227, 0.8536], ["O", 0.5148, 0.7415, 0.851], ["Nb", 0.8237, 0.4448, 0.4146], ["O", 0.584, 0.5536, 0.0649], ["O", 0.8194, 0.2361, 0.2152], ["Si", 0.404, 0.1629, 0.4205], ["O", 0.4151, 0.1672, 0.6888], ["O", 0.1903, 0.3688, 0.7731], ["O", 0.4459, 0.1418, 0.2962], ["O", 0.2397, 0.0319, 0.6067], ["Si", 0.6193, 0.681, 0.7966], ["O", 0.2026, 0.709, 0.6557], ["O", 0.6065, 0.4185, 0.8827], ["Si", 0.5833, 0.7426, 0.5718], ["O", 0.2854, 0.5231, 0.5557], ["O", 0.2942, 0.7513, 0.1913], ["O", 0.1222, 0.0037, 0.4317], ["O", 0.8473, 0.1259, 0.3805]]}, "structure_after_r2scan": {"lattice_angstrom": [[12.605, 0.038, -0.258], [0.038, 12.065, -0.153], [-0.258, -0.153, 12.067]], "sites_fractional": [["Si", 0.7841, 0.9088, 0.0744], ["O", 0.8718, 0.4975, 0.559], ["O", 0.5018, 0.3689, 0.6883], ["O", 0.3799, 0.8713, 0.0182], ["Si", 0.1632, 0.5095, 0.5009], ["Nb", 0.427, 0.8764, 0.8687], ["O", 0.7405, 0.0264, 0.0211], ["O", 0.1102, 0.5065, 0.9386], ["Si", 0.603, 0.4219, 0.0182], ["Si", 0.9677, 0.8657, 0.2333], ["Si", 0.6168, 0.9844, 0.0388], ["O", 0.43, 0.8951, 0.6965], ["O", 0.1343, 0.2621, 0.0149], ["O", 0.4235, 0.2388, 0.8885], ["O", 0.0469, 0.211, 0.4078], ["Si", 0.0253, 0.587, 0.8724], ["Si", 0.7121, 0.281, 0.5934], ["O", 0.2002, 0.3308, 0.2081], ["Si", 0.3053, 0.6231, 0.2287], ["Si", 0.9736, 0.5347, 0.6342], ["O", 0.9388, 0.0158, 0.5477], ["Si", 0.0253, 0.2053, 0.9641], ["O", 0.2391, 0.1705, 0.8033], ["O", 0.6041, 0.6229, 0.2767], ["O", 0.0368, 0.2089, 0.8304], ["O", 0.7183, 0.3754, 0.0596], ["O", 0.0215, 0.0824, 0.0181], ["O", 0.9268, 0.6323, 0.9384], ["O", 0.592, 0.0008, 0.3333], ["O", 0.4662, 0.6874, 0.5721], ["O", 0.9691, 0.7318, 0.2125], ["O", 0.6628, 0.8718, 0.1017], ["O", 0.0791, 0.4734, 0.5884], ["Si", 0.2142, 0.2305, 0.1191], ["O", 0.6439, 0.7554, 0.6893], ["O", 0.0974, 0.6919, 0.8363], ["O", 0.4113, 0.5586, 0.1876], ["O", 0.7001, 0.8169, 0.3524], ["O", 0.9725, 0.5173, 0.7656], ["Si", 0.9365, 0.2074, 0.3112], ["Si", 0.8334, 0.0847, 0.5016], ["O", 0.7203, 0.6692, 0.8845], ["O", 0.5023, 0.3521, 0.0569], ["O", 0.9893, 0.5308, 0.3357], ["Si", 0.14, 0.2446, 0.7627], ["Si", 0.817, 0.6889, 0.9759], ["O", 0.0654, 0.9222, 0.1715], ["Nb", 0.1494, 0.1503, 0.4939], ["Nb", 0.8953, 0.5964, 0.2229], ["Si", 0.0169, 0.9375, 0.4754], ["O", 0.8042, 0.4523, 0.2525], ["O", 0.5723, 0.8638, 0.5084], ["O", 0.2689, 0.1823, 0.4137], ["O", 0.837, 0.8215, 0.9888], ["O", 0.8081, 0.191, 0.5846], ["Nb", 0.329, 0.6698, 0.5131], ["O", 0.2962, 0.7877, 0.8368], ["O", 0.8586, 0.919, 0.1842], ["Si", 0.3925, 0.3105, 0.9972], ["Nb", 0.8552, 0.346, 0.1265], ["O", 0.1615, 0.4295, 0.3942], ["O", 0.5552, 0.954, 0.9242], ["O", 0.4405, 0.2623, 0.4954], ["O", 0.07, 0.8474, 0.5571], ["Nb", 0.0961, 0.4392, 0.2483], ["Si", 0.6515, 0.9226, 0.4211], ["O", 0.3108, 0.4115, 0.9622], ["Si", 0.49, 0.2507, 0.6214], ["Si", 0.6044, 0.4275, 0.7537], ["O", 0.6084, 0.2033, 0.6027], ["O", 0.419, 0.9262, 0.2281], ["O", 0.3359, 0.6402, 0.3643], ["O", 0.5476, 0.0588, 0.1243], ["O", 0.8023, 0.6256, 0.3577], ["O", 0.9906, 0.6668, 0.6181], ["O", 0.4991, 0.7411, 0.1346], ["O", 0.7091, 0.3673, 0.7009], ["Si", 0.5265, 0.6153, 0.1653], ["Si", 0.0649, 0.0547, 0.1454], ["O", 0.5968, 0.56, 0.7399], ["O", 0.9895, 0.1074, 0.2342], ["O", 0.6492, 0.6612, 0.4881], ["O", 0.4251, 0.0439, 0.4777], ["O", 0.3345, 0.2302, 0.0802], ["Si", 0.6865, 0.6846, 0.3637], ["O", 0.1427, 0.6459, 0.4733], ["Si", 0.3643, 0.1478, 0.8081], ["Nb", 0.3558, 0.9528, 0.5773], ["O", 0.799, 0.636, 0.0969], ["Si", 0.0964, 0.7219, 0.5775], ["O", 0.1943, 0.5593, 0.2094], ["Si", 0.2193, 0.691, 0.7967], ["O", 0.2979, 0.8238, 0.5023], ["O", 0.7055, 0.3624, 0.4842], ["O", 0.9943, 0.3173, 0.2344], ["O", 0.2671, 0.5678, 0.8196], ["Si", 0.3974, 0.8236, 0.1397], ["O", 0.8942, 0.3235, 0.4018], ["O", 0.1838, 0.1081, 0.1601], ["Si", 0.4989, 0.0317, 0.2429], ["O", 0.7372, 0.995, 0.4935], ["O", 0.925, 0.2798, 0.0024], ["O", 0.1187, 0.2256, 0.6304], ["O", 0.9684, 0.4877, 0.1313], ["Si", 0.2182, 0.4606, 0.8799], ["O", 0.9632, 0.8786, 0.367], ["O", 0.3721, 0.0239, 0.8505], ["O", 0.5172, 0.742, 0.8518], ["Nb", 0.816, 0.4417, 0.4171], ["O", 0.5835, 0.5467, 0.0676], ["O", 0.828, 0.2309, 0.2118], ["Si", 0.3962, 0.1604, 0.4166], ["O", 0.4196, 0.1631, 0.6879], ["O", 0.1772, 0.3716, 0.786], ["O", 0.4398, 0.1422, 0.2933], ["O", 0.2436, 0.0381, 0.6061], ["Si", 0.6187, 0.6822, 0.7981], ["O", 0.2041, 0.7072, 0.6593], ["O", 0.6026, 0.4117, 0.885], ["Si", 0.5852, 0.7446, 0.5692], ["O", 0.2843, 0.524, 0.5523], ["O", 0.3, 0.7472, 0.1795], ["O", 0.1151, 0.0082, 0.4352], ["O", 0.8583, 0.1241, 0.3815]]}, "run_times": ["r²SCAN and HSE06 on the channel's crystal in our DFT code (8 atoms): 227 s on 16 vCPUs (AMD EPYC).", "melt, quench and vibrations of the glass with PET-MAD, 6 runs (124 atoms): 2,899 to 3,081 s each on 4 vCPUs (AMD EPYC).", "r²SCAN relaxation of the glass in our DFT code, 6 runs (124 atoms): 140 to 520 s each on 16 vCPUs (AMD EPYC, Intel Xeon).", "levels of the glass in our DFT code, once with HSE06 and twice with dielectric-dependent PBE0, 6 runs (124 atoms): 265 to 949 s each on 16 vCPUs (AMD EPYC, Intel Xeon).", "melt and quench of the insulator on the channel with PET-MAD, 10 runs (228 atoms): 927 to 2,066 s each on 16 vCPUs (AMD EPYC).", "r²SCAN relaxation of the stack in our DFT code, 10 runs (228 atoms): 238 to 492 s each on 16 vCPUs (Intel Xeon)."]}